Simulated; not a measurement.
{"formula": "La8P3SeS4", "space_group": "R-3m", "property": "plasma frequency and Fermi velocity", "method": {"name": "r²SCAN+rVV10", "program": "The DFT code and BoltzTraP2 26.3.1", "known_error": "In our tests on 28 metals, its plasma frequencies missed the measured ones by 13% in the median and were mostly too high, most of all in the magnets Fe and FeSn, at 1.7 and 2.6 times the measured."}, "notes": ["BoltzTraP2 interpolated the bands from 8672 irreducible k-points. The sums over the Fermi surface are at 300 K, without spin–orbit coupling. The plasma frequency is Drude's, unscreened. All electrons are taken to have one mean free path λ, which isn't calculated. Correlations that make electrons heavier are left out."], "structure": {"cell": {"a": 8.45, "c": 20.569}, "sites": [["La", "6c", 0, 0, 0.2483], ["La", "18h", 0.1625, 0.8375, 0.0835], ["P", "9d", 0.5, 0, 0.5], ["Se", "3b", 0, 0, 0.5], ["S", "3a", 0, 0, 0], ["S", "9e", 0.5, 0, 0]], "relaxed_in": "r²SCAN+rVV10", "starting_structure": "a calculated one from the Alexandria database"}, "values": {"plasma_frequency_eV": 3.96, "rms_fermi_velocity_1e5_m_per_s": 6.22, "resistivity_times_mean_free_path_1e-16_ohm_m2": 20.5, "lowest_plasma_frequency_eV": 3.88, "highest_plasma_frequency_eV": 4.13, "resistivity_times_mean_free_path_along_best_axis_1e-16_ohm_m2": 19.3, "resistivity_times_mean_free_path_along_worst_axis_1e-16_ohm_m2": 21.2}, "ground_state": {"method": "r²SCAN+rVV10", "program": "dft", "energy_above_hull_meV_per_atom": 6, "magnetic_order": "none"}, "notes_on_the_results": {"notes": ["The plasma frequency is 3.88 eV in the ab plane and 4.13 along c, with a root mean square of 3.96. On their own k-mesh, these sums have 0.41 states per eV and atom at the Fermi level.", "The resistivity times λ is 21.2 × 10⁻¹⁶ Ω m² in the ab plane and 19.3 along c, with a harmonic mean of 20.5."]}, "run_times": {"this_property": ["r²SCAN+rVV10 single point with band energies, 21 runs (16 atoms, 5×5×5 k-mesh): from 12 s (bands at 32 k-points) to 2.0 min (bands at 1,239 k-points) on 16 vCPUs (AMD EPYC), summing to 24 min.", "BoltzTraP2, band interpolation and Boltzmann transport, 6 runs (16 atoms): from 6 s (6 bands, 32 irreducible k-points) to 89 s (7 bands, 3,009 irreducible k-points) on 4 vCPUs (AMD EPYC), summing to 2.1 min.", "BoltzTraP2, band interpolation and Boltzmann transport (16 atoms, 7 bands, 8,672 irreducible k-points): 7.5 min on 32 vCPUs (AMD EPYC).", "Together these used 11 vCPU-hours."]}}